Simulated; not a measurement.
{"step": "CHCHC(O)CHCHCCH* → CHCHC(O)CHCHC* + CH*", "face": "Mo(110)", "about": "Part of a network of reactions for the thermal atomic layer deposition of Mo on itself. The slab was cut from the crystal at rev-vdW-DF2's lattice (a = 3.149 Å), and is 6.7 Å thick, with its lowest 50% of atoms held. In rev-vdW-DF2's tests of this slab with Cl, CO and an adatom, a finer k-mesh than the energies' moved an energy of adsorption by up to 0.03 eV (1.5%), a wider cell (where the site was the same) by 0.02 eV (0.8%), and more held layers by 0.02 eV (0.9%), where the percentages are of those energies' mean size. ", "method": "Plane-wave PAW DFT in our DFT code. rev-vdW-DF2 made the structures and vibrations, from starts that learned potentials proposed, and r²SCAN+rVV10, optB88-vdW and RPBE are single points on those structures. optB88-vdW is close kin to rev-vdW-DF2, so their agreement shows little, and RPBE has no dispersion, so it binds large fragments too weakly. A star marks what is adsorbed. Each fragment is alone in its cell on a clean face, where a film that grows is crowded and rough. Energies are electronic, with no zero-point energy unless they say so. The slab is Mo64, with its lowest 32 atoms held, in a cell of 1.12 nm² by 22.5 Å, with a dipole correction. Its k-mesh is 2×2 shifted for structures and 3×3 for energies, which are extrapolated from a Gaussian smearing of 0.2 eV. Each energy had a search for lower electronic states. rev-vdW-DF2's also tested for a magnet, and the other methods have spin only where it found one. Wavenumbers are with the slab held still, so by the reduced mass the stretch of a bond to one of its atoms is too low, by up to about half where that atom is much the lighter. Reactants and products are each at their lowest found, and apart, from runs that aren't among those timed here. Atoms count as bonded within 1.22 times the sum of their covalent radii plus 0.1 Å, and hollows of different stacking aren't told apart.", "search": "The learned potential PET-MAD began 18 scans and 40 guesses with the bonds half made, and refined the lowest, which it also tried at 24 other places. Another learned potential climbed from 32 copies of the lowest tops. DFT tried 2 of the lowest paths, and a lower one may exist. Moves between sites and conformers are taken to be faster than the step. One calculator jumped between all these structures, which is the likely cause of any warning on its trajectory's energy.", "known_errors": ["Against 15 barriers of small molecules on Ru, Rh, Ir and NiAl, derived from measurements (three are those of functionals that match molecular beams, one of them RPBE), the mean absolute error was 0.41 eV (46% of the mean size) in rev-vdW-DF2, 0.50 (55%) in r²SCAN+rVV10, 0.35 (39%) in optB88-vdW and 0.16 (18%) in RPBE. On average rev-vdW-DF2 put the 7 from the gas 0.56 eV (77%) too low, the 5 splittings on the surface 0.29 eV (31%) too low and the 3 recombinations 0.28 eV (22%) too high. In rev-vdW-DF2, 29 differences between them of over 0.2 eV (0.87 on average) were 58% off, and 86% had the right sign. So rev-vdW-DF2 missed our pass mark (0.2 eV and 25%, with differences under 50% off and 85% right in sign). RPBE met it. Trends between faces are barely tested. No measured case had a halogen, a precursor or a large ligand, or was on Mo or a silicide.", "A random 162 steps were searched again on PET-MAD alone, about three times as hard and from another seed. In rev-vdW-DF2 its top was over 0.1 eV lower (about 14% of a typical barrier) in 24, and that much higher in 11. Only 10 of the lower ones were converged saddles that lead to the products, and those were at most 0.5 eV lower.", "As a test of the program alone, VASP made r²SCAN+rVV10 single points on the same structures for 1099 steps of smaller fragments without spin. Its barriers differed from our DFT code's by a mean 0.004 eV (0.6% of their mean size), and by at most 0.03."], "outcome": "The top is a saddle that was converged on DFT's forces, with a negative curvature along its mode. DFT relaxations from its two sides gave the structures before and after it. Those could stop at 0.05 eV/Å, so either may be a shelf and no true minimum.", "top_above_the_reactants_eV": {"rev-vdW-DF2": 0.7, "r²SCAN+rVV10": 0.7, "optB88-vdW": 0.7, "RPBE": 0.7, "range": "0.00 eV, 0% of their mean size (0.00 eV without RPBE)"}, "reaction_energy_eV": {"rev-vdW-DF2": -0.47, "r²SCAN+rVV10": -0.6, "optB88-vdW": -0.51, "RPBE": -0.54, "range": "0.13 eV, 25% of their mean size (0.13 eV without RPBE)", "signs": "agree"}, "rates": {"about": "By transition-state theory, at kT/h over the highest in free energy of the top and the two sides, with no tunnelling, diffusion or count of equivalent paths. Where two fragments meet, a constant is per site, and is to be multiplied by both coverages. The adsorbate's atoms vibrate harmonically on a rigid slab, with imaginary modes and those under 50 cm⁻¹ raised to that, which understates the entropy of what is loosely bound.", "°C": [200, 300, 400], "forward": {"rev-vdW-DF2_zero_point_change_to_the_top_eV": -0.06, "rev-vdW-DF2_prefactor_over_the_top_at_300_°C_per_s": "9.4e+12", "log10_rate_constant_per_s": {"rev-vdW-DF2": [6.0, 7.3, 8.2], "r²SCAN+rVV10": [6.1, 7.3, 8.2], "optB88-vdW": [6.1, 7.3, 8.2], "RPBE": [6.1, 7.3, 8.2], "range": [0.1, 0.0, 0.0], "range_without_RPBE": [0.1, 0.0, 0.0]}}, "backward": {"rev-vdW-DF2_zero_point_change_to_the_top_eV": 0.0, "rev-vdW-DF2_prefactor_over_the_top_at_300_°C_per_s": "5.2e+12", "log10_rate_constant_per_s": {"rev-vdW-DF2": [0.2, 2.4, 4.0], "r²SCAN+rVV10": [-1.2, 1.3, 3.0], "optB88-vdW": [-0.2, 2.1, 3.7], "RPBE": [-0.5, 1.9, 3.5], "range": [1.4, 1.1, 1.0], "range_without_RPBE": [1.4, 1.1, 1.0]}}}, "in_rev-vdW-DF2": {"apart": {"CHCHC(O)CHCHCCH*": "C to 3 Mo (×3); C to 1 Mo (×2); C to 2 Mo (×2); O to 2 Mo", "CH*": "C to 4 Mo", "CHCHC(O)CHCHC*": "C to 3 Mo (×2); C to 1 Mo (×2); C to 2 Mo (×2); O to 2 Mo"}, "along_the_path": {"before": {"eV_against_the_top_on_the_structures_mesh": -0.7, "parting_C1–C3_Å": 1.44, "bonded": "C to 3 Mo (×3); C to 1 Mo (×2); C to 2 Mo (×2); O to 2 Mo"}, "top": {"eV_against_the_top_on_the_structures_mesh": 0.0, "parting_C1–C3_Å": 2.02, "bonded": "C to 3 Mo (×3); C to 1 Mo (×2); C to 2 Mo (×2); O to 2 Mo"}, "after": {"eV_against_the_top_on_the_structures_mesh": -0.54, "parting_C1–C3_Å": 3.07, "bonded": "C to 3 Mo (×3); C to 1 Mo (×2); C to 2 Mo (×2); O to 2 Mo"}}, "at_the_top": {"bonds_to_the_slab_Å": {"C1–Mo(s)": [2.07, 2.14, 2.34], "C3–Mo(s)": [2.06, 2.2, 2.2], "C4–Mo(s)": [2.3], "C6–Mo(s)": [2.58, 2.69], "C8–Mo(s)": [2.26], "O9–Mo(s)": [2.09, 2.2], "C10–Mo(s)": [2.42, 2.44], "C12–Mo(s)": [2.2, 2.25, 2.26]}, "own_bonds_Å": {"C3–C4": 1.43, "C4–C6": 1.46, "C6–C8": 1.43, "C8–O9": 1.37, "C8–C10": 1.47, "C10–C12": 1.49}, "bader_charge_e": -3.09, "bader_charges_e": {"C1": -0.77, "C3": -0.7, "C4": -0.12, "C6": -0.14, "C8": 0.38, "O9": -1.08, "C10": -0.22, "C12": -0.7}, "work_function_eV": {"clean": 4.84, "with_it": 4.33}, "d_band_centre_of_the_bonded_atoms_when_clean_eV": -0.21, "largest_move_of_a_slab_atom_Å": 0.24, "wavenumbers_cm-1": "330i 203 222 244 272 303 316 349 381 393 427 434 472 486 523 556 571 625 682 716 755 805 828 856 860 966 999 1041 1134 1175 1223 1279 1322 1397 2847 2966 3009 3010 3064", "structure_Å": "C1 0.00 0.00 1.42; H2 -0.12 0.12 2.50; C3 1.96 0.49 1.44; C4 2.74 1.30 2.31; H5 3.45 0.84 3.01; C6 2.70 2.76 2.32; H7 3.52 3.25 2.86; C8 1.56 3.56 2.02; O9 0.37 2.92 1.74; C10 1.51 5.02 1.97; H11 2.14 5.53 2.72; C12 0.22 5.64 1.55; H13 -0.36 6.13 2.36; Mo(s) -1.09 -1.11 0.05; Mo(s) 0.61 1.53 0.05; Mo(s) 1.64 -1.09 0.15; Mo(s) 3.46 1.40 0.12; Mo(s) 2.61 4.01 0.06; Mo(s) -0.43 4.00 0.13; Mo(s) 1.57 6.55 0.07; Mo(s) -1.16 6.64 0.07"}}, "run_times": ["a search for a fragment's poses with the learned potential PET-MAD (77 atoms): 677 s on 16 vCPUs (Intel Xeon).", "a search for a step's saddles with the learned potential PET-MAD (77 atoms): 364 s on 16 vCPUs (AMD EPYC).", "rev-vdW-DF2 search for a saddle and its ends in our DFT code, with the learned potential PET-MAD choosing the steps (77 atoms): 1,059 s on 16 vCPUs (AMD EPYC).", "rev-vdW-DF2 relaxation of a slab in our DFT code (64 atoms): 29 s on 16 vCPUs (AMD EPYC).", "rev-vdW-DF2 single point on a slab in our DFT code, with a search for lower electronic states, 3 runs (64 to 77 atoms): 19 to 992 s each on 16 vCPUs (AMD EPYC, Intel Xeon).", "r²SCAN+rVV10 single point on a slab in our DFT code, with a search for lower electronic states, 2 runs (64 to 77 atoms): 123 to 392 s each on 16 vCPUs (AMD EPYC, Intel Xeon).", "optB88-vdW single point on a slab in our DFT code, with a search for lower electronic states, 2 runs (64 to 77 atoms): 37 to 49 s each on 16 vCPUs (AMD EPYC).", "RPBE single point on a slab in our DFT code, with a search for lower electronic states, 2 runs (64 to 77 atoms): 32 to 38 s each on 16 vCPUs (AMD EPYC).", "searches for saddles and their ends with a learned potential, and not DFT (77 atoms): 19 s on one shared H100.", "rev-vdW-DF2 force constants of an adsorbate by finite differences in our DFT code, 3 runs (77 atoms): 371 to 947 s each on 16 vCPUs (AMD EPYC, Intel Xeon)."]}